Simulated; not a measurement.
{"formula": "Pt0.619Ti0.381Se2", "space_group": "P-3m1", "property": "random alloy", "of": {"alloy": "Pt1-xTixSe2", "x": 0.381}, "method": {"name": "r²SCAN+rVV10 on a special quasirandom cell of 63 atoms, at 0 K and without the entropy of mixing; the gap is HSE06's without spin–orbit coupling, from that cell's highest filled level to its lowest empty one", "program": "The DFT code, and icet 4.0 for the arrangement", "known_error": "In our tests on nine compounds of Pd, Pt or Ir without moments, none an oxide, fluoride or chloride, HSE06 missed the measured gap by 0.3 eV on average, either way."}, "notes": ["The gap is that of one small arrangement, whose outermost levels may lie on a few atoms, so it can differ in a larger cell.", "Spin–orbit coupling is left out, which may narrow the gap.", "The distances are means over each shared site's 6 nearest atoms.", "The formation energy is relative to fcc Pt, ω-Ti (lower in r²SCAN+rVV10 than its usual form) and trigonal Se."], "caution": "Some of these results are doubtful; see the notes after them.", "structure": {"cell": {"a": 3.602, "c": 5.951}, "sites": [[{"Pt": 0.619, "Ti": 0.381}, "1a", 0, 0, 0], ["Se", "2d", "1/3", "2/3", 0.2418]], "relaxed_in": "r²SCAN+rVV10", "starting_structure": "one between the relaxed PtSe2 and TiSe2, both begun in the structure of PtSe2, which is a measured one from the Crystallography Open Database"}, "values": {"band_gap_eV": 0.94, "mixing_energy_meV_per_atom": 39.1, "interaction_parameter_eV_per_shared_site": 0.497, "formation_energy_eV_per_atom": -0.732, "net_spin_moment_μB_per_atom": 0.0, "density_g_per_cm3": 7.37, "volume_Å3_per_atom": 22.29, "volume_above_vegards_law_percent": 3.4, "mean_nearest_neighbour_distances_Å": {"Pt–Se": 2.52, "Ti–Se": 2.57}}, "ground_state": {"method": "r²SCAN+rVV10", "program": "dft", "energy_above_hull_meV_per_atom": 39}, "notes_on_the_results": {"notes": ["TiSe2 keeps this space group, but differs much from PtSe2 in its atoms' places or its cell's shape, and the mixing energy and Vegard's law are taken from that form.", "Neither end member was found to have moments, and the cell was started with parallel spins on Pt. Another cell, which was started without spin, gave a mixing energy of 39.1 meV per atom, at x = 0.381. No other start was tried, so a lower state may exist.", "The cell ended with next to no moment.", "The structure is the supercell's average, in PtSe2's symmetry, and the atoms lie up to 0.38 Å from its sites. A learned potential took the relaxation's first steps, and DFT finished it."]}, "run_times": {"this_property": ["r²SCAN+rVV10 single point, 4 runs (3 atoms): from 4 s (700 k-points, light settings) to 6 s (700 k-points, spin-polarised, light settings) on 4 vCPUs, summing to 21 s.", "r²SCAN+rVV10 relaxation, 3 runs (3 atoms): from 8 s (288 k-points, 8 steps) to 38 s (3,888 k-points, 6 steps) on 4 vCPUs (Intel Xeon), summing to 65 s.", "r²SCAN+rVV10 single point with band energies, 3 runs (3 atoms, 864 k-points): from 6 s (bands at 14 k-points) to 18 s (bands at 1,251 k-points) on 4 vCPUs, summing to 34 s.", "r²SCAN+rVV10 single point with density of states (3 atoms, 2,673 k-points): 13 s on 4 vCPUs (Intel Xeon 6975P-C).", "r²SCAN+rVV10+SOC single point with density of states (3 atoms, 2,673 k-points): 25 s on 4 vCPUs (Intel Xeon 6975P-C).", "r²SCAN+rVV10+SOC single point with band energies (3 atoms, 2,673 k-points, bands at 11 k-points): 55 s on 4 vCPUs (Intel Xeon Platinum 8259CL).", "The learned potential PET-MAD, first guess at the structure, which DFT may not use (3 atoms): 11 s on 4 vCPUs (AMD EPYC).", "r²SCAN+rVV10 single point, 5 runs (3 atoms): from 6 s (576 k-points, light settings) to 9 s (576 k-points, spin-polarised, light settings) on 4 vCPUs, summing to 38 s.", "r²SCAN+rVV10 single point, 2 runs (63 atoms, 80 k-points): 3.0 to 3.1 min each on 16 vCPUs (AMD EPYC).", "r²SCAN+rVV10 relaxation, 3 runs (3 atoms): from 9 s (288 k-points, 5 steps) to 16 s (648 k-points, 7 steps) on 4 vCPUs (Intel Xeon), summing to 35 s.", "r²SCAN+rVV10 relaxation, 4 runs: from 11 s (3 atoms, 3,600 k-points, 7 steps) to 5.7 min (63 atoms, 36 k-points, spin-polarised, 4 steps) on 16 vCPUs (AMD EPYC), summing to 15 min.", "r²SCAN+rVV10 single point with band energies, 2 runs (3 atoms, 847 k-points): 7 s (bands at 26 k-points) and 11 s (bands at 348 k-points) on 4 vCPUs.", "r²SCAN+rVV10 single point with band energies, 5 runs: from 8 s (3 atoms, 847 k-points, bands at 1,356 k-points) to 8.4 min (63 atoms, 18 k-points, bands at 96 k-points) on 16 vCPUs (AMD EPYC), summing to 19 min.", "The learned potential PET-OMat, relaxations of the shaken end members, with the choice of their supercell (63 atoms): 26 s on 4 vCPUs (AMD EPYC).", "icet and the learned potential PET-OMat, search for a special quasirandom structure, and its relaxation to start DFT from (63 atoms): 63 s on 4 vCPUs (AMD EPYC).", "r²SCAN+rVV10 relaxation, unconverged, 2 runs (63 atoms, 36 k-points, 7 steps): 5.1 min and 11 min (spin-polarised) on 16 vCPUs (AMD EPYC).", "HSE06 single point with band energies (63 atoms, 4 k-points, bands at 3 k-points): 3.4 min on 32 vCPUs (AMD EPYC).", "HSE06 single point (63 atoms, 4 k-points): 72 s on 32 vCPUs (AMD EPYC).", "Together these used 18 vCPU-hours.", "Of these, the runs added for a random alloy's supercell (methods run: r²SCAN+rVV10, a learned potential, HSE06) used 18 vCPU-hours.", "A calculation may also rest on runs that weren't added for it.", "Its runs, timed or not, include those on its pure end members."]}}